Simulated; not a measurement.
{"formula": "LiBa2GaS4", "space_group": "P2_1/m", "property": "refractive index and optical absorption", "method": {"name": "r²SCAN+rVV10 by independent particles, moved to HSE06's gap, without excitons, local fields, phonons or spin–orbit coupling", "program": "dft", "known_error": "In our tests on 54 crystals with direct gaps over 1.2 eV, it missed the refractive index measured below the gap by 3% on average, while Abbe numbers were about a quarter too high, and absorption near the edge was often only half the measured."}, "notes": ["The onsets share the error of HSE06's gap. In our tests on 150 semiconductors to which it gave 1 to 4 eV, HSE06 missed the measured gap by 0.3 eV on average, and was up to about 1 eV too narrow in ionic ones.", "Coordinates of k are in the reciprocal axes of the conventional cell.", "The remaining notes are on the crystal's structure and ground state.", "The gap in r²SCAN+rVV10 is typically 20 to 30% too narrow, by our tests."], "structure": {"cell": {"a": 7.211, "b": 6.952, "c": 8.226, "beta": 106.59}, "sites": [["Li", "2e", 0.2213, 0.25, 0.3055], ["Ba", "2e", 0.745, 0.25, 0.4367], ["Ba", "2e", 0.7599, 0.25, 0.9398], ["Ga", "2e", 0.2234, 0.25, 0.8042], ["S", "2e", 0.3957, 0.25, 0.0847], ["S", "2e", 0.4018, 0.25, 0.6132], ["S", "4f", 0.0116, 0.0011, 0.7471]], "relaxed_in": "r²SCAN+rVV10", "starting_structure": "a calculated one from the Open Quantum Materials Database"}, "values": {"refractive_index_at_long_wavelengths": 2.18, "electronic_permittivity": 4.74, "refractive_index_at_589_nm": 2.26, "refractive_index_at_589_nm_by_polarisation": {"along b": 2.23, "perpendicular to the bc plane": 2.27, "along c": 2.28}, "birefringence_at_long_wavelengths": 0.051, "birefringence_at_589_nm": 0.055, "abbe_number": 20, "onset_of_direct_absorption_at_1_per_μm_eV": 3.99, "onset_above_band_gap_eV": 0.93, "onset_of_direct_absorption_at_10_per_μm_eV": 4.5, "direct_absorption_at_589_nm_per_μm": 0, "efficiency_of_an_ideal_solar_cell_0.5_μm_thick_by_direct_absorption_percent": 0.1}, "ground_state": {"method": "r²SCAN+rVV10", "program": "dft", "energy_above_hull_meV_per_atom": 0, "magnetic_order": "none"}, "notes_on_the_results": {"notes": ["Every transition is moved up by 0.61 eV, which makes the least direct gap 3.24 eV, as in HSE06. The band gap in HSE06 is 3.06 eV, and without phonons nothing is absorbed between the two.", "The transition across r²SCAN+rVV10's least direct gap, at the zone-boundary point k = (0.5, 0, 0), is forbidden or nearly so: its Kane energy 2|p|²/m is under 0.01 eV. The first transition at that point whose mean Kane energy is 1 eV or more lies 0.89 eV higher.", "Direct absorption that is under 1 per μm, but can still matter in a thick piece, begins at the least direct gap of 3.24 eV.", "Some polarisation reaches 1 per μm at 3.95 eV, and at 4.13 eV all of them do, a spread of 0.17 eV. The first polarisation lies along b and the last nearly perpendicular to the bc plane, 90° apart.", "Up to 10 eV, the mean ε₂, smoothed, has a peak of 10 at 7.2 eV.", "Sunlight (AM1.5G) offers 1.6 mA/cm² above the band gap of 3.06 eV, of which a film 500 nm thick on a mirror, with no reflection at its front, absorbs 0.0 by direct transitions. With only the radiative loss of a perfect absorber with that gap, a film's efficiency would be 0.1%."]}, "run_times": {"this_property": ["HSE06 single point with band energies (16 atoms, 24 k-points, bands at 3 k-points): 20 s on 16 vCPUs (AMD EPYC).", "r²SCAN+rVV10 single point with independent-particle optics, 2 runs (16 atoms, 40 k-points): 41 s (1 k-point for the optics, 53 empty bands) and 10 min (93 empty bands) on 4 vCPUs (AMD EPYC).", "Together these used 48 vCPU-minutes."]}}